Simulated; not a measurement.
{"formula": "CsSbClF3", "space_group": "I-42m", "property": "surface energy and band edges", "of": {"face": "(1 1 2)", "terminations": ["half a plane of Cl, with 2 Cs at 1.31 Å beneath it as cut", "half a plane of Cl, with Cs at 0.46 Å beneath it as cut"]}, "method": {"name": "r²SCAN on a slab, with HSE06 for the band edges that are marked so", "program": "dft", "known_error": "In our tests on ten faces, ionisation energies were on average 0.4 eV off in HSE06 and 0.8 in r²SCAN, and up to 1.1 and 1.7 too low (MgO), and seven faces' affinities 0.3 and 0.4 eV off on average, and up to 0.9 and 1.2; the surface energy is untested."}, "notes": ["The cut leaves half of one plane on each side, and a face that ends in a whole plane can have very different values.", "The cut breaks 6.3 Cs–Cl (3.58 to 3.69 Å), 5.5 Cs–F (3.10 to 3.60 Å) and 1.6 Sb–Cl (2.91 Å) bonds per nm², for the two new faces together.", "The slab's two sides differ, so its energy and stress are their means, and any pair of numbers is in the order of the terminations.", "The slab is bare and stoichiometric. A learned potential (PET-OMat) chose its cut and starting positions, from which r²SCAN relaxed it, with its middle held. A reconstruction may have been missed.", "The remaining notes are on the crystal's structure and ground state.", "The gap of a halide in r²SCAN is typically 25 to 35% too narrow, by our tests.", "With spin–orbit coupling a gap in r²SCAN is usually too narrow, so it needn't be nearer the real one than the gap without."], "caution": "Some of these results are doubtful; see the notes after them.", "values": {"mean_surface_energy_J_per_m2": 0.14, "ionisation_energy_eV": [6.07, 5.99], "electron_affinity_eV": [1.96, 1.89], "ionisation_energy_hse06_eV": [6.49, 6.41], "electron_affinity_hse06_eV": [1.73, 1.66], "mean_tensile_surface_stress_averaged_over_directions_N_per_m": 0.1, "outer_atoms_move_out_from_slab_middle_A": [{"Cl": -0.31}, {"Cl": -0.2}]}, "structure": {"cell": {"a": 9.898, "c": 11.705}, "sites": [["Cs", "4d", 0, 0.5, 0.25], ["Cs", "4e", 0, 0, 0.1964], ["Sb", "8i", 0.2105, 0.2105, 0.459], ["Cl", "8f", 0.2912, 0, 0], ["F", "8i", 0.2209, 0.2209, 0.8148], ["F", "16j", 0.0316, 0.2243, 0.3829]], "relaxed_in": "r²SCAN", "starting_structure": "a measured one from the Crystallography Open Database", "slab": {"atoms": 120, "thickness_A": 22.4, "surface_cell": {"a": 9.12, "b": 14.0, "gamma": 90.0}}}, "ground_state": {"method": "r²SCAN", "program": "dft", "energy_above_hull_meV_per_atom": 0, "magnetic_order": "none"}, "notes_on_the_results": {"notes": ["Relaxing moves F atoms by up to 1.1 Å, so the values are of a face that has rearranged, and may no longer end as it was cut.", "The face is weakly bound and r²SCAN lacks long-range dispersion forces, so its surface energy may be too low.", "The values leave out spin–orbit coupling, which takes the crystal's gap from 4.10 to 3.96 eV, and can move both band edges.", "Another cut of this face gives 0.17 J/m², as the mean of its two sides."]}, "run_times": {"this_property": ["The learned potential PET-OMat, first guess at the structure, which DFT may not use (24 atoms): 10 s on 4 vCPUs (AMD EPYC).", "The learned potential PET-OMat, screening and relaxations of candidate slabs, 3 runs (at most 128 atoms): from 2.1 min (1 face) to 10 min (13 faces) on 16 vCPUs, summing to 15 min.", "r²SCAN relaxation in a fixed cell, 12 runs (4 k-points, cell with vacuum): from 41 s (48 atoms, 9 steps) to 4.3 min (144 atoms, 11 steps) on 16 vCPUs (AMD EPYC), summing to 22 min.", "r²SCAN single point, 20 runs: from 15 s (48 atoms, 4 k-points, cell with vacuum) to 2.2 min (120 atoms, 6 k-points, cell with vacuum) on 16 vCPUs, summing to 20 min.", "r²SCAN single point, 3 runs (24 atoms): from 18 s (36 k-points) to 19 s (30 k-points) on 4 vCPUs (AMD EPYC), summing to 55 s.", "r²SCAN single point with band energies, 6 runs (cell with vacuum): from 75 s (72 atoms, 9 k-points, bands at 10 k-points) to 5.6 min (144 atoms, 6 k-points, bands at 12 k-points) on 16 vCPUs (AMD EPYC), summing to 21 min.", "r²SCAN single point with band energies, 2 runs (24 atoms, bands at 1 k-point): 5 s (2×2×2 k-mesh) and 7 s (16 k-points) on 4 vCPUs (AMD EPYC).", "HSE06 single point with band energies (24 atoms, 2×2×2 k-mesh, bands at 1 k-point): 18 s on 16 vCPUs (AMD EPYC).", "HSE06 single point, 5 runs (cell with vacuum): from 88 s (72 atoms, 2 k-points) to 5.1 min (72 atoms, 4 k-points) on 16 vCPUs, summing to 14 min.", "Together these used 25 vCPU-hours.", "These runs were for 6 cuts of its faces together."]}}